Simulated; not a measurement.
{"formula": "RuB", "space_group": "I4_1md", "property": "plasma frequency and Fermi velocity", "method": {"name": "r²SCAN", "program": "The DFT code and BoltzTraP2 26.3.1", "known_error": "In our tests on 28 metals, its plasma frequencies missed the measured ones by 13% in the median and were mostly too high, most of all in the magnets Fe and FeSn, at 1.7 and 2.6 times the measured."}, "notes": ["BoltzTraP2 interpolated the bands from 525 irreducible k-points. The sums over the Fermi surface are at 300 K, without spin–orbit coupling. The plasma frequency is Drude's, unscreened. All electrons are taken to have one mean free path λ, which isn't calculated. Correlations that make electrons heavier are left out."], "structure": {"cell": {"a": 2.835, "c": 10.075}, "sites": [["Ru", "4a", 0, 0, 0], ["B", "4a", 0, 0, 0.418]], "relaxed_in": "r²SCAN", "starting_structure": "a calculated one from the Alexandria database"}, "values": {"plasma_frequency_eV": 4.74, "rms_fermi_velocity_1e5_m_per_s": 3.81, "resistivity_times_mean_free_path_1e-16_ohm_m2": 9.7, "lowest_plasma_frequency_eV": 3.74, "highest_plasma_frequency_eV": 5.17, "resistivity_times_mean_free_path_along_best_axis_1e-16_ohm_m2": 9.47, "resistivity_times_mean_free_path_along_worst_axis_1e-16_ohm_m2": 10.2}, "ground_state": {"method": "r²SCAN", "program": "dft", "energy_above_hull_meV_per_atom": 80, "magnetic_order": "none"}, "notes_on_the_results": {"notes": ["The plasma frequency is 5.17 eV in the ab plane and 3.74 along c, with a root mean square of 4.74. On their own k-mesh, these sums have 0.60 states per eV and atom at the Fermi level.", "The resistivity times λ is 9.47 × 10⁻¹⁶ Ω m² in the ab plane and 10.2 along c, with a harmonic mean of 9.70.", "The remaining notes are on the crystal's structure and ground state.", "The crystal lies 80 meV per atom above another structure of this formula, one built by analogy with a form of OsB, in space group P-6m2."]}, "run_times": {"this_property": ["r²SCAN single point with band energies, 3 runs (4 atoms, 1,125 k-points): from 8 s (bands at 161 k-points) to 14 s (bands at 320 k-points) on 4 vCPUs (AMD EPYC), summing to 34 s.", "BoltzTraP2, band interpolation and Boltzmann transport, 2 runs (4 atoms, 4 bands): 8 s (161 irreducible k-points) and 9 s (525 irreducible k-points) on 4 vCPUs (AMD EPYC).", "Together these used 3.4 vCPU-minutes."]}}